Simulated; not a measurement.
{"formula": "Sb2O3", "space_group": "C2/m", "property": "orbital make-up of the electronic states", "method": {"name": "r²SCAN+rVV10, with Löwdin's projections of the states", "program": "our DFT code", "known_error": "In our tests on 61 crystals, our DFT code and VASP agreed within 0.05 eV on a centre and 1 point on a share nine times in ten, but another choice of orbitals often changes a share by 10 to 60% of itself, and typically moves a centre by 0.1 eV, or by 0.3 for an early metal's d and 0.7 for a metal's p."}, "notes": ["Our DFT code projects the states on free atoms' orbitals, made orthogonal by Löwdin's method, and our own script averages over energy, so counts and shares are approximate.", "A shell's centre is the mean energy of the middle 80% of its filled states, over all its element's atoms, and its marks are the means around their 10% and 90% points. Its count includes its share of the bonds, so a formally empty shell has one too.", "What a shell has below the lowest energy that is counted, as in the 2s bands of N, O and F, is left out, so its count can be short.", "Energies are from the valence-band top, and states are counted down to −12 eV, or −17 for Sb 5s. A shell may have gaps between its marks, so its centre is a mean and needn't be a level. Weight in a distant band can pull a mark far out, and the centre too.", "The shares of the highest filled and the lowest empty state are means over any states that are degenerate with them. Those within 0.3 eV can differ, since a flatter band nearby can outweigh that state.", "The rest of the states lies in shells that aren't named, such as most elements' outer s, or in no orbital, as between the atoms.", "These states are calculated without spin–orbit coupling, which would split Sb 5p.", "The remaining notes are on the crystal's structure and ground state.", "The gap in r²SCAN+rVV10 is typically 20 to 30% too narrow, by our tests."], "values": {"filled_shells": {"Sb 5s": {"electrons_per_atom": 1.5, "centre_eV": -6.04, "lower_mark_eV": -9.7, "upper_mark_eV": -0.6}, "Sb 5p": {"electrons_per_atom": 1.6, "centre_eV": -3.38, "lower_mark_eV": -6.0, "upper_mark_eV": -0.6}, "O 2p": {"electrons_per_atom": 5.0, "centre_eV": -3.16, "lower_mark_eV": -7.1, "upper_mark_eV": -1.0}}, "shares_within_0.3_eV_of_the_valence_band_top_percent": {"O 2p": 52, "Sb 5p": 25, "Sb 5s": 21, "the rest": 2}, "shares_within_0.3_eV_of_the_conduction_band_bottom_percent": {"Sb 5p": 66, "O 2p": 12, "Sb 5s": 3, "the rest": 19}, "shares_of_the_highest_filled_state_percent": {"O 2p": 60, "Sb 5p": 20, "Sb 5s": 18, "the rest": 2}, "shares_of_the_lowest_empty_state_percent": {"Sb 5p": 67, "O 2p": 10, "Sb 5s": 3, "the rest": 20}}, "structure": {"cell": {"a": 14.536, "b": 4.136, "c": 5.848, "beta": 99.98}, "sites": [["Sb", "4i", 0.1013, 0, 0.3122], ["Sb", "4i", 0.3488, 0, 0.2304], ["O", "4i", 0.1511, 0, 0.6527], ["O", "4i", 0.2127, 0, 0.1694], ["O", "4i", 0.3798, 0, 0.5822]], "relaxed_in": "r²SCAN+rVV10", "starting_structure": "a calculated one from the Alexandria database"}, "ground_state": {"method": "r²SCAN+rVV10", "program": "our DFT code", "energy_above_hull_meV_per_atom": 36, "magnetic_order": "none"}, "notes_on_the_results": {"notes": ["The remaining notes are on the crystal's structure and ground state.", "The crystal's relaxation began in space group P-1 with 10 atoms in the primitive cell, and ended within 0.03 Å of the higher symmetry of space group C2/m.", "The crystal lies 36 meV per atom above another structure of this formula, a measured one (COD 9007587) in space group Pccn, whose strongest bonds, judged by their lengths, form a three-dimensional network.", "Another structure of this formula, a measured one (COD 9007609) in space group Fd-3m, made of separate Sb₄O₆ molecules, lies 32 meV per atom below the crystal."]}, "run_times": {"this_property": ["Our DFT code, r²SCAN+rVV10 single point with density of states (10 atoms, 140 k-points, 1,120-point k-mesh for the density of states): 68 s on 16 vCPUs (Intel Xeon)."]}}